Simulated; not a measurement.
{"formula": "La2Ag2As3", "space_group": "C2/m", "property": "electric field gradients and quadrupole couplings", "method": {"name": "r²SCAN", "program": "dft", "known_error": "In our tests on 74 crystals, 83 quadrupole couplings of various elements lay typically 10% from the measured ones, and within 25% four times in five, though small ones can be far off."}, "notes": ["The gradients are for atoms at rest. Vzz is the tensor's principal value of largest size. A coupling is the size of eQVzz/h, for the isotope's tabulated quadrupole moment Q (Stone, IAEA, INDC(NDS)-0833, 2021). A site's number counts its element's sites in the structure's order."], "caution": "Some of these results are doubtful; see the notes after them.", "structure": {"cell": {"a": 15.846, "b": 4.376, "c": 12.137, "beta": 125.87}, "sites": [["La", "4i", 0.1055, 0, 0.44], ["La", "4i", 0.2394, 0, 0.8383], ["Ag", "4i", 0.0857, 0, 0.1521], ["Ag", "4i", 0.4529, 0, 0.1801], ["As", "4i", 0.1273, 0, 0.9706], ["As", "4i", 0.3347, 0, 0.678], ["As", "4i", 0.4214, 0, 0.3811]], "relaxed_in": "r²SCAN", "starting_structure": "a calculated one from the Alexandria database"}, "values": {"sites": {"La1": {"Vzz_1e21_V_per_m2": 2.27, "asymmetry": 0.12, "isotope": "139La", "quadrupole_coupling_size_MHz": 11.3, "highest_NQR_line_MHz": 2.41}, "La2": {"Vzz_1e21_V_per_m2": -7.07, "asymmetry": 0.0, "isotope": "139La", "quadrupole_coupling_size_MHz": 35.2, "highest_NQR_line_MHz": 7.55}, "Ag1": {"Vzz_1e21_V_per_m2": -2.13, "asymmetry": 0.77}, "Ag2": {"Vzz_1e21_V_per_m2": 4.12, "asymmetry": 0.11}, "As1": {"Vzz_1e21_V_per_m2": 5.55, "asymmetry": 0.14, "Vzz_axis": "at 68° to its shortest bond (to Ag)", "isotope": "75As", "quadrupole_coupling_size_MHz": 41.8, "highest_NQR_line_MHz": 20.9}, "As2": {"Vzz_1e21_V_per_m2": -6.92, "asymmetry": 0.97, "isotope": "75As", "quadrupole_coupling_size_MHz": 52.1, "highest_NQR_line_MHz": 29.8}, "As3": {"Vzz_1e21_V_per_m2": 24.1, "asymmetry": 0.28, "Vzz_axis": "towards a neighbouring As", "isotope": "75As", "quadrupole_coupling_size_MHz": 181, "highest_NQR_line_MHz": 91.8}}}, "ground_state": {"method": "r²SCAN", "program": "dft", "energy_above_hull_meV_per_atom": 54, "magnetic_order": "none"}, "notes_on_the_results": {"notes": ["By Löwdin's projections, As1's p orbital along the axis of Vzz holds 1.32 electrons, and the two across it 1.38 each on average; As2's p orbital along the axis of Vzz holds 1.37 electrons, and the two across it 1.34 each on average; As3's p orbital along the axis of Vzz holds 0.99 electrons, and the two across it 1.40 each on average. These counts move charge from anions to cations, so they compare only between sites with like neighbours, and to about 0.03 electron. In our tests such counts followed large changes of a gradient, but not always those of about 10%.", "Where the asymmetry is near 1, Vzz's sign and axis say little.", "The remaining notes are on the crystal's structure and ground state.", "In r²SCAN, a gap as narrow as this crystal's is often half the real one, or less."]}, "run_times": {"this_property": ["r²SCAN single point with electric field gradients (14 atoms, 120 k-points): 9 s on 16 vCPUs (AMD EPYC).", "r²SCAN single point (14 atoms, 120 k-points): 11 s on 16 vCPUs (AMD EPYC).", "Together these used 5.3 vCPU-minutes."]}}